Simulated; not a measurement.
{"formula": "Cd4AsTe2I", "space_group": "I-42m", "property": "relaxed structure and formation energy", "method": {"name": "r²SCAN+rVV10", "program": "dft"}, "notes": ["A learned potential took the relaxation's first steps, and DFT finished it. No distortion of lower symmetry was looked for, except any that an order of spins or orbitals brings, so the crystal may be unstable against one.", "The values with spin–orbit coupling rest on a further run, with no atom moved. All the others leave it out.", "The hull is built from a list of measured and predicted phases of these elements, in the same method. Most of those were relaxed by a learned potential and then loosely by DFT, which in a few left the potential's cell as it was.", "Our list of phases has no other structure of this formula, so none was compared.", "Without spin–orbit coupling, a narrow gap in r²SCAN+rVV10 of a compound of Sb, Te, Hg or Tl can be too wide as well as too narrow.", "With spin–orbit coupling a gap in r²SCAN+rVV10 is usually too narrow, so it needn't be nearer the real one than the gap without."], "values": {"formation_energy_eV_per_atom": -0.427, "energy_above_hull_meV_per_atom": 15, "cohesive_energy_eV_per_atom": 2.28, "band_gap_eV": 1.11, "gap_is_direct": true, "least_direct_gap_eV": 1.11, "density_g_per_cm3": 5.55, "volume_Å3_per_atom": 33.91, "magnetic_order": "none", "formation_energy_with_spin_orbit_eV_per_atom": -0.42, "band_gap_with_spin_orbit_eV": 0.9, "least_direct_gap_with_spin_orbit_eV": 0.9, "dimensions_of_bonding": 3, "is_polar": false, "nearest_neighbours_Å": {"Cd–As": 2.56, "Cd–Te": 2.82, "Cd–I": 3.06}, "neighbours": {"Cd": "1 As at 2.56 Å, 2 Te at 2.82 Å and 1 I at 3.06 Å [CdAsTe₂I tetrahedron, angles 102 to 117°]", "As": "4 Cd at 2.56 Å", "Te": "4 Cd at 2.82 Å", "I": "4 Cd at 3.06 Å"}, "shortest_distances_of_other_pairs_Å": {"Cd–Cd": 3.96}, "lowest_mixture_of_other_formulas": [{"formula": "CdTe", "space_group": "F-43m", "share_of_atoms": 0.5, "formation_energy_eV_per_atom": -0.517, "structure_is_from": "the Materials Project"}, {"formula": "Cd4As2I3", "space_group": "Pa-3", "share_of_atoms": 0.375, "formation_energy_eV_per_atom": -0.448, "structure_is_from": "the Materials Project"}, {"formula": "Cd3As2", "space_group": "I4_1/acd", "share_of_atoms": 0.104, "formation_energy_eV_per_atom": -0.152, "structure_is_from": "the Materials Project"}, {"formula": "Cd", "share_of_atoms": 0.021}], "energy_above_that_mixture_meV_per_atom": 15}, "structure": {"cell": {"a": 6.471, "c": 12.959}, "sites": [["Cd", "8i", 0.2165, 0.2165, 0.125], ["As", "2a", 0, 0, 0], ["Te", "4d", 0, 0.5, 0.25], ["I", "2b", 0, 0, 0.5]], "relaxed_in": "r²SCAN+rVV10", "before_relaxation": {"source": "a calculated one from the Alexandria database", "space_group": "I-42m", "cell": {"a": 6.582, "c": 13.165}, "sites": [["Cd", "8i", 0.2158, 0.2158, 0.1254], ["As", "2a", 0, 0, 0], ["Te", "4d", 0, 0.5, 0.25], ["I", "2b", 0, 0, 0.5]]}}, "notes_on_the_results": {"notes": ["Through its 1 As, 2 Te and 1 I, Cd shares corners with 12 Cd (Cd–As/Te/I–Cd 101 to 116°).", "The formation energy is relative to hcp Cd, grey As, trigonal Te and solid I₂.", "No moments survive from a start with parallel spins.", "The band gap is direct, at Γ."], "on_the_method": {"known_error": "On compounds with a large volume per atom in our tests, it missed measured formation enthalpies by 0.06 eV per atom and volumes by 1.7% on average. Its competing phases and elements may have used any of our builds. Put on one zero, their energies agreed within 0.13 meV per atom in nine of ten, but about one magnetic run in fifty ended in another state."}}, "run_times": {"relaxation_and_ground_state": ["The learned potential PET-MAD, first guess at the structure, which DFT may not use (8 atoms): 11 s on 4 vCPUs (AMD EPYC).", "r²SCAN+rVV10 single point, 3 runs (8 atoms): from 11 s (3×3×3 k-mesh) to 23 s (147 k-points) on 4 vCPUs (Intel Xeon), summing to 48 s.", "r²SCAN+rVV10 relaxation (8 atoms, 32 k-points, 4 steps): 15 s on 4 vCPUs (Intel Xeon).", "r²SCAN+rVV10 single point with band energies, 4 runs (8 atoms, 32 k-points): from 13 s (bands at 11 k-points) to 24 s (bands at 22 k-points) on 4 vCPUs (Intel Xeon), summing to 71 s.", "r²SCAN+rVV10+SOC single point with band energies, 2 runs (8 atoms, 3×3×3 k-mesh): 8 s (bands at 7 k-points) and 14 s (with a search for the band edges over many further k-points) on 16 vCPUs.", "Together these used 16 vCPU-minutes."]}}